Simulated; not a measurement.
{"formula": "HfZrO4", "space_group": "Cmmm", "property": "vacancy", "of": {"defect": "O vacancy", "site": ["O", "4j", 0, 0.1935, 0.5], "charge": 0}, "method": {"name": "r²SCAN supercell, relaxed in a fixed cell", "program": "dft", "known_error": "In 25 pure metals the vacancy's energy was 0.3 eV from the measured one on average and up to 1.1 eV off, and O's in twelve oxides 0.8 eV and up to 1.9; no alloy or metallic compound was checked, and of magnetic compounds only two oxides, whose O vacancies were 0.3 and 0.9 eV too high."}, "notes": ["It is in a supercell of 96 atoms that repeats every 11.7 Å.", "In the compound the chemical potential of O is at most its element's, and wherever it is lower, the vacancy costs less by as much.", "Only the neutral defect was calculated, though in a crystal with a gap a charged one may cost less.", "An element's sites are numbered in the order in which the structure lists them.", "The values leave out spin–orbit coupling.", "The remaining notes are on the crystal's structure and ground state.", "The gap in r²SCAN is typically 20 to 30% too narrow, by our tests."], "caution": "The crystal's structure or ground state is in some doubt; see the notes after the results.", "structure": {"cell": {"a": 6.856, "b": 6.871, "c": 3.239}, "sites": [["Hf", "2a", 0, 0, 0], ["Zr", "2c", 0.5, 0, 0.5], ["O", "4g", 0.3043, 0, 0], ["O", "4j", 0, 0.1935, 0.5]], "relaxed_in": "r²SCAN", "starting_structure": "a calculated one from the Materials Project"}, "values": {"formation_energy_with_its_atom_put_in_its_element_eV": 7.24, "the_same_with_no_atom_moved_eV": 7.29, "element_as": "O₂ molecules", "change_of_net_moment_muB": 0.0}, "ground_state": {"method": "r²SCAN", "program": "dft", "energy_above_hull_meV_per_atom": 52, "magnetic_order": "none"}, "notes_on_the_results": {"notes": ["Of the sites that DFT relaxed, the cheapest is O2.", "Relaxing moves the nearest atoms: 2 Hf by 0.01 Å outwards on average; 1 Zr by 0.06 Å inwards.", "The crystal's gap in r²SCAN is 4.20 eV, and the vacancy leaves 2.0 electrons in it, about 2.9 eV above the valence band.", "A learned potential (PET-OMat) gave DFT its first guesses, and found no other low minimum by pushing the atoms around this vacancy. Also relaxed: O1, at the same energy (its largest move is O's 0.05 Å and its highest filled level lies about 2.9 eV above the valence band).", "The remaining notes are on the crystal's structure and ground state.", "Another structure of this formula, one from the Materials Project in space group I4_1md, lies 15 meV per atom below the crystal."]}, "run_times": {"this_property": ["The learned potential PET-OMat, relaxations of a supercell with a vacancy (95 atoms, 2 defect positions): 43 s on 16 vCPUs (Intel Xeon).", "r²SCAN relaxation in a fixed cell, 3 runs (4 k-points): from 3.0 min (96 atoms, 4 steps) to 9.3 min (95 atoms, 8 steps) on 16 vCPUs (AMD EPYC), summing to 18 min.", "r²SCAN single point, 6 runs (95 atoms): from 51 s (16 k-points) to 4.2 min (4 k-points, spin-polarised) on 16 vCPUs, summing to 13 min.", "r²SCAN single point, 4 runs: from 2 s (6 atoms, 64 k-points) to 3.1 min (95 atoms, 4 k-points) on 4 vCPUs (AMD EPYC), summing to 6.1 min.", "Together these used 8.8 vCPU-hours.", "Its runs, timed or not, include those on the perfect crystal, but not any shared ones behind its element's energy."]}}